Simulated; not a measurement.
{"formula": "InVSe3", "space_group": "P2_1/m", "property": "Bader charges", "method": {"name": "r²SCAN, with Bader's analysis of the density", "program": "our DFT code", "known_error": "In our tests on over 100 crystals, our DFT code's and VASP's mean charges of an element differed by 0.01 e in the median, and by about 0.3 e at most, in perchlorates, where our DFT code's match a calculation with all the electrons."}, "notes": ["Sites are numbered by element in the order of the structure's list, and are given only where an element's atoms differ by 0.05 e or more.", "A Bader charge is not an oxidation state: in a salt it's usually smaller, and in an alloy it also counts how the atoms share the space.", "Our own script averages the atoms' charges, and gives any maximum of the density on a bond between two like atoms of a non-metal or metalloid to those atoms.", "The remaining notes are on the crystal's structure and ground state.", "r²SCAN can choose the wrong magnetic order, or give one to a crystal that really has none."], "caution": "The crystal's structure or ground state is in some doubt; see the notes after the results.", "values": {"mean_charges_e": {"In": 1.14, "V": 1.36, "Se": -0.83}, "charges_of_unlike_sites_e": {"Se1": -0.79, "Se2": -0.84, "Se3": -0.87}, "mean_basin_volumes_Å3": {"In": 19.9, "V": 11.2, "Se": 29.9}}, "structure": {"cell": {"a": 6.89, "b": 3.898, "c": 9.008, "beta": 94.38}, "sites": [["In", "2e", 0.1764, 0.25, 0.3993], ["V", "2e", 0.4213, 0.25, 0.8682], ["Se", "2e", 0.0687, 0.25, 0.6803], ["Se", "2e", 0.5203, 0.25, 0.3194], ["Se", "2e", 0.7379, 0.25, 0.9958]], "relaxed_in": "r²SCAN", "starting_structure": "a calculated one from the Alexandria database"}, "ground_state": {"method": "r²SCAN", "program": "our DFT code", "energy_above_hull_meV_per_atom": 54, "magnetic_order": "antiferromagnetic"}, "notes_on_the_results": {"notes": ["The remaining notes are on the crystal's structure and ground state.", "Without a U, the gap in r²SCAN of a compound with moments on an open d shell can be several times too narrow."]}, "run_times": {"this_property": ["Our DFT code, r²SCAN single point with Bader charges (20 atoms, 210 k-points, spin-polarised): 2.6 min on 16 vCPUs (AMD EPYC)."]}}